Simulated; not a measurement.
{"formula": "Na2Ba2UO2S4", "space_group": "P-1", "property": "point defect", "of": {"defect": "Mg on Na's site"}, "method": {"name": "HSE06 supercell at one k-point, with the atoms held where r²SCAN left them after a search in PBEsol, and corrected for its size", "program": "VASP 6.6.1, with our DFT code for the band gap and the permittivities, and pydefect 0.10.1 for the correction"}, "notes": ["Charges from +1 to −1 were calculated, in a supercell of 55 atoms whose images lie 10.6 Å apart. There, at one mean-value k-point, away from Γ, VASP relaxed ten defect structures with PBEsol, and then, with r²SCAN, the best at each charge that the defect held. A relaxation stops, often at its first step in the second functional, once it is predicted to gain under 4 meV more in the first or 8 meV in the second, and that gain is counted. One that runs out of steps may have up to 50 meV left. The size correction (after Kumagai and Oba) uses a static permittivity of 10.6 to 15.3 by axis.", "Only the nearest neighbours are listed, so longer bonds may be left out.", "The remaining notes are on the crystal's structure and ground state.", "The gap in r²SCAN is typically 20 to 30% too narrow, by our tests."], "caution": "Some of these results are doubtful; see the notes after them.", "structure": {"cell": {"a": 6.394, "b": 6.744, "c": 6.793, "alpha": 81.21, "beta": 67.13, "gamma": 72.77}, "sites": [["Na", "2i", 0.1291, 0.4063, 0.2104], ["Ba", "2i", 0.4187, 0.8095, 0.3247], ["U", "1a", 0, 0, 0], ["O", "2i", 0.2353, 0.0845, 0.0445], ["S", "2i", 0.1016, 0.1988, 0.6177], ["S", "2i", 0.319, 0.6576, 0.8196]], "relaxed_in": "r²SCAN", "starting_structure": "a measured one from the Crystallography Open Database"}, "values": {"host_band_gap_eV": 2.56, "stable_charges": [1, 0], "further_charges_may_be_stable": true, "transition_levels": [{"charges": "+1/0", "above_valence_band_eV": 1.18, "below_conduction_band_eV": 1.37}]}, "ground_state": {"method": "r²SCAN", "program": "our DFT code", "energy_above_hull_meV_per_atom": 0, "magnetic_order": "none"}, "notes_on_the_results": {"notes": ["VASP then ran HSE06 on two of the defect's structures and on the perfect cell, with the atoms held. Those are the states that were stable in r²SCAN or might become so, and the hybrid hasn't tested any other charge. The valence-band top is the perfect cell's highest level, moved by r²SCAN's step from its k-point to the true top, and the gap of 2.6 eV is HSE06's by our DFT code. These values leave out spin–orbit coupling, which narrows the ground state's gap by 0.07 eV.", "As the Fermi level rises through the gap, the defect's charge goes from +1 to 0. (+1/0) lies 1.18 eV above the valence-band top and 1.37 eV below the conduction-band bottom. No negative state was found to be stable in the gap (but no starting structure put a second electron into the first one's distortion).", "Counting from the valence-band top, the study from r²SCAN's energies, in the same gap, has (+1/0) at 1.71 eV. That study's energy at a charge of 0 isn't plain r²SCAN's, whose self-interaction tends to spread a carrier. The trapped electron's energy is taken from its orbital, as calculated in the same structure without that carrier.", "At a charge of +1, it has 1 O at 2.13 Å and 4 S at 2.61 to 2.79 Å, where Na had 1 O at 2.39 Å and 4 S at 2.81 to 3.11 Å. At a charge of 0, with one unpaired electron and 90% of the atoms' spin on one U, it has 1 O at 2.09 Å and 4 S at 2.58 to 2.82 Å, where Na had 1 O at 2.39 Å and 4 S at 2.81 to 3.11 Å, and lies 0.3 Å off the site.", "At a charge of 0, HSE06 leaves a force of 0.9 eV/Å, net of any in the perfect cell, on an atom, so that state might gain up to some tenths of an eV by relaxing. With self-interaction taken out, the study in r²SCAN traps an electron 0.85 eV from the conduction-band bottom, at a charge of 0. Methods can differ by half an eV or more on such a carrier, even on one structure.", "Much of the conduction-band bottom lies on U, whose 5f levels r²SCAN misplaces, so the defect's levels are less sure than usual. At a charge of −1 the extra electrons spread widely from each of the search's usual starting structures that settled in PBEsol, whose conduction band lies too low. A DX centre isn't ruled out.", "HSE06 often makes so wide a gap too narrow, by a few tenths of an eV or, in the widest, by over 2 eV, so levels may lie further from one edge or both than is given, and one just inside the true gap may be missed."], "on_the_method": {"known_error": "Twenty donors' levels were 0.13 eV from measured ones on average, but the eight deeper than 0.1 eV were 0.3 off and the worst 1.2."}}, "run_times": {"this_property": ["Our DFT code, r²SCAN single point (11 atoms, 36 k-points): 7 s on 4 vCPUs (AMD EPYC).", "Our DFT code, HSE06 single point with band energies (11 atoms, 75 k-points, bands at 4 k-points): 3.0 min on 32 vCPUs (AMD EPYC).", "Our DFT code, r²SCAN single point with band energies (11 atoms, 80 k-points, bands at 4 k-points): 20 s on 4 vCPUs (AMD EPYC).", "Our DFT code, r²SCAN DFPT Γ-point phonons, permittivity and Born charges with their ground state (11 atoms, 120 k-points, 288-point k-mesh for the field's response in a reduced basis, 8×8×8 k-mesh for the sum of the electric susceptibility): 7.3 min on 16 vCPUs (AMD EPYC).", "pydefect, finite-size charge corrections, 18 runs: 2 s each on 4 vCPUs, summing to 36 s.", "Its runs, timed or not, include those on the perfect crystal, and the semilocal search for the defect's structures."]}}